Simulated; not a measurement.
{"formula": "ScZrPdZn", "space_group": "P4mm", "property": "Bader charges", "method": {"name": "r²SCAN, with Bader's analysis of the density", "program": "our DFT code", "known_error": "In our tests on over 100 crystals, our DFT code's and VASP's mean charges of an element differed by 0.01 e in the median, and by about 0.3 e at most, in perchlorates, where our DFT code's match a calculation with all the electrons."}, "notes": ["A Bader charge is not an oxidation state: in a salt it's usually smaller, and in an alloy it also counts how the atoms share the space.", "Our own script averages the atoms' charges, and gives any maximum of the density on a bond between two like atoms of a non-metal or metalloid to those atoms.", "Electrons between the atoms, as in an electride, count as an atom's unless the density has a maximum there."], "values": {"mean_charges_e": {"Sc": 1.52, "Zr": 1.32, "Pd": -1.65, "Zn": -1.19}, "mean_basin_volumes_Å3": {"Sc": 11.5, "Zr": 15.8, "Pd": 24.4, "Zn": 21.4}}, "structure": {"cell": {"a": 3.32, "c": 6.629}, "sites": [["Sc", "1a", 0, 0, 0], ["Zr", "1a", 0, 0, 0.4978], ["Pd", "1b", 0.5, 0.5, 0.2433], ["Zn", "1b", 0.5, 0.5, 0.7498]], "relaxed_in": "r²SCAN", "starting_structure": "a calculated one from the Alexandria database"}, "ground_state": {"method": "r²SCAN", "program": "our DFT code", "energy_above_hull_meV_per_atom": 60, "magnetic_order": "none"}, "run_times": {"this_property": ["Our DFT code, r²SCAN single point with Bader charges (4 atoms, 2,744 k-points): 48 s on 4 vCPUs (Intel Xeon)."]}}